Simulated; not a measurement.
{"material": "amorphous SiO₂/largely crystalline HfO₂ with an oxide layer of 50% In and 50% Th", "family": "dipole layers between amorphous silica and largely crystalline hafnia", "design": {"dopant": "Th", "codopant": "In", "share": 50}, "added_cations_1e14_per_cm2": {"In": 3.63, "Th": 3.63}, "method": "Learned potentials made this structure. NEP89 quenched the two films, and PET-MAD relaxed them, and then, with every mass set to 25 u, melted the middle of the stack at 5000 K, held it at 3200 K for 4.5 ps, cooled it to 1400 K in 9 ps and then to 100 K, and relaxed it. r²SCAN at 500 eV (PAW, Γ point, dipole correction) then relaxed it for up to 12 steps, towards 0.12 eV/Å. Atoms tagged 0 stayed where the potentials put them, and those tagged 2 moved as one body. The undoped stacks' and crystalline oxides' values were calculated beforehand in the DFT code, with the same PAW files. A threshold shift is the vacuum step of a blank, which is the same stack with a layer of HfO₂, less this stack's.", "check_against_measurements": "This method missed its check: for six elements, differences between mean shifts were 0.32 V off, where 0.25 was allowed and predicting no change gives 0.44. That supports a large change's direction, and not its size. The other quantities are unchecked. No measured shift was compared for In. No measured shift was compared for Th.", "limits": "There is no silicon channel, gate metal or fixed charge, and the layer was put at the interface by hand. The potentials have no explicit long-range electrostatics. PET-MAD's energies favour large dipoles more than r²SCAN's do, so it probably exaggerates differences between layers. The slab's free faces can set its gap. The melt's height is fixed by an assumed volume for each oxide, which the added thickness mostly repeats.", "note": "This is one small glass. Its step scatters from glass to glass by 0.6 to 1.2 V, depending on the layer, so only the mean of many is a prediction. A state's shares are as the DFT code divides it among the atoms, and another division would give other shares.", "zero_of_the_shifts": "The blank only adds HfO₂ to HfO₂, which should shift nothing, yet its vacuum step lies 0.26 ± 0.05 V from that of the stack with no layer, for an unknown cause. So the zero of these shifts is unsure by about that much, and those from the blank were mostly more negative than the measured ones. This layer's mean shift is negative from the blank and positive from the stack with no layer, so the calculation doesn't show which way it moves a threshold.", "threshold_shift_of_all_cells_V": {"mean": -0.2, "standard_error": 0.065, "cells": 126, "mean_from_the_stack_with_no_layer": 0.063}, "r2SCAN": {"vacuum_step_hafnia_less_silica_eV": -0.575, "slab_gap_eV": 3.118, "highest_filled_state_shares": {"O": 0.95, "Si": 0.0, "Hf": 0.05, "In": 0.0, "Th": 0.0}, "lowest_empty_state_shares": {"O": 0.54, "Si": 0.03, "Hf": 0.12, "In": 0.27, "Th": 0.03}, "threshold_shift_V": -0.847, "largest_force_left_eV_per_angstrom": 0.112, "dopants": {"In": {"effective_coordination_number": 5.29, "oxygen_bond_angstrom": 2.16, "share_of_its_oxygens_on_Si": 0.47, "share_of_its_oxygens_on_Hf": 0.74}, "Th": {"effective_coordination_number": 5.38, "oxygen_bond_angstrom": 2.318, "share_of_its_oxygens_on_Si": 0.53, "share_of_its_oxygens_on_Hf": 0.47}}, "Si_O_Si_bridges": 39, "oxygens_on_one_Si": 18, "O_O_bonds": 0}, "structure_from_the_learned_potentials": {"cell_angstrom": [10.5, 10.5, 29.0], "elements": "O O Si O O O O O O Si Si O Si Si Si O O O Si O O O Si O O O Si Si O O Si O O O Si O Si O O Si O O O O O Si O Si O Si Si O O Si Si Si O O O O O Si O O O O Si Si O O O O Hf Hf O Hf O O Hf O Hf O O Hf Hf O Hf O Hf O O O O O O Hf O O O O O Hf O Hf O O Hf Hf O O Hf O O O O O O O O O Hf O O O O Hf O O Hf Hf Hf O O Hf O Hf Hf O O O O O Hf O O O In Th O In In Th O Th O O Th O O O O O O In O O", "tags": "1000010001111101010001000001111010010001110111011001110010010001001010101112121211112221212222111111221111212121222121221211221211112222222211221111111111111111111111", "positions_angstrom": [[5.267, 4.553, 9.984], [2.27, 1.735, 8.225], [4.449, 5.534, 6.027], [8.019, 7.15, 5.035], [8.524, 3.012, 6.259], [0.061, 5.047, 10.343], [5.318, 6.712, 5.287], [0.569, 9.319, 8.475], [6.514, 10.289, 7.525], [2.931, 0.753, 9.424], [9.578, 6.158, 13.804], [4.402, 9.541, 11.622], [4.66, 7.342, 16.873], [5.002, 3.256, 13.135], [6.81, 8.898, 8.343], [5.626, 6.214, 16.14], [5.598, 1.404, 5.662], [8.33, 9.051, 8.982], [6.651, 0.181, 5.927], [6.735, 7.722, 7.233], [9.37, 0.597, 7.678], [4.519, 3.305, 14.705], [8.494, 4.187, 7.372], [1.124, 5.967, 8.15], [9.398, 8.479, 6.726], [2.342, 7.92, 7.004], [1.857, 1.486, 6.637], [9.76, 3.678, 10.006], [4.402, 1.15, 10.044], [6.63, 8.153, 12.072], [8.159, 3.587, 12.486], [7.057, 4.287, 8.072], [4.434, 6.901, 11.144], [2.818, 5.676, 5.933], [5.484, 4.293, 8.417], [10.09, 0.604, 20.329], [4.62, 2.615, 6.16], [8.17, 0.663, 5.49], [8.886, 5.684, 6.956], [5.358, 8.26, 11.094], [8.914, 4.896, 13.058], [2.603, 2.861, 17.181], [1.88, 10.378, 6.405], [4.566, 1.786, 12.539], [0.105, 2.42, 10.488], [1.337, 5.84, 9.753], [4.791, 5.529, 7.623], [2.549, 4.502, 17.253], [6.625, 0.381, 11.739], [1.972, 9.331, 7.639], [1.638, 6.504, 6.684], [8.36, 3.642, 10.876], [2.357, 4.844, 15.65], [4.167, 5.284, 10.932], [9.27, 1.555, 6.355], [6.573, 7.714, 5.613], [1.383, 7.315, 10.398], [0.367, 1.914, 6.078], [4.869, 4.063, 5.428], [4.287, 4.496, 12.34], [4.868, 2.918, 7.761], [9.285, 6.987, 6.073], [3.149, 9.836, 8.631], [6.617, 3.479, 12.965], [9.59, 3.572, 8.4], [6.321, 9.27, 5.14], [5.044, 0.625, 11.472], [9.541, 9.507, 7.982], [2.018, 0.419, 10.771], [3.066, 2.214, 5.84], [2.723, 5.109, 10.217], [0.346, 6.641, 5.682], [4.862, 4.778, 19.772], [7.512, 2.339, 18.686], [8.749, 2.421, 17.056], [3.138, 0.878, 22.428], [5.033, 8.795, 16.151], [8.388, 9.97, 21.949], [3.716, 1.408, 18.407], [6.637, 7.565, 23.962], [9.636, 4.308, 16.977], [6.532, 5.936, 20.378], [7.19, 0.584, 14.959], [9.521, 9.32, 16.878], [10.138, 6.126, 22.439], [3.134, 4.752, 23.913], [8.391, 3.461, 23.536], [7.899, 0.171, 17.914], [4.889, 8.713, 23.533], [3.0, 0.634, 20.209], [1.389, 7.242, 22.147], [4.887, 1.997, 22.142], [4.888, 7.244, 22.144], [3.136, 10.002, 23.896], [4.325, 2.909, 19.535], [8.334, 9.968, 19.864], [1.954, 0.89, 14.363], [7.759, 8.642, 16.32], [5.012, 10.266, 18.577], [8.743, 6.057, 17.776], [10.136, 7.564, 23.962], [3.138, 6.125, 22.439], [9.971, 9.08, 18.827], [4.862, 8.823, 19.905], [4.028, 4.917, 17.766], [3.251, 5.862, 20.31], [6.637, 6.128, 22.436], [8.922, 1.814, 15.209], [10.142, 2.312, 23.956], [4.939, 7.424, 18.466], [8.388, 8.716, 23.534], [6.79, 8.731, 20.067], [8.393, 4.72, 21.956], [1.392, 1.996, 22.137], [1.384, 9.968, 21.949], [1.193, 5.09, 17.959], [6.64, 10.008, 23.905], [2.414, 8.412, 19.653], [4.894, 9.969, 21.95], [10.143, 4.754, 23.913], [1.307, 10.092, 19.737], [3.138, 2.308, 23.962], [7.096, 1.11, 20.209], [7.779, 4.421, 15.849], [4.884, 4.718, 21.957], [4.888, 3.461, 23.537], [0.449, 6.773, 13.187], [6.639, 4.755, 23.907], [6.131, 10.474, 16.662], [2.218, 2.801, 14.988], [8.348, 5.435, 19.664], [0.59, 8.343, 16.19], [8.387, 7.245, 22.145], [10.14, 0.877, 22.429], [6.638, 2.315, 23.958], [1.388, 8.712, 23.534], [6.638, 0.879, 22.43], [3.141, 7.562, 23.965], [10.138, 10.006, 23.904], [8.39, 1.996, 22.142], [10.073, 6.269, 20.292], [0.173, 3.008, 15.545], [1.391, 3.461, 23.535], [1.388, 4.717, 21.954], [5.985, 2.036, 17.337], [9.856, 0.161, 15.401], [1.467, 6.557, 19.581], [1.574, 8.634, 12.02], [1.736, 3.278, 13.172], [7.681, 6.6, 15.962], [5.726, 4.031, 16.479], [0.737, 1.571, 12.333], [2.476, 8.332, 13.956], [7.903, 9.583, 13.105], [3.064, 7.322, 16.574], [4.169, 0.722, 16.333], [2.635, 9.696, 15.879], [5.811, 8.576, 9.566], [8.453, 7.325, 14.021], [10.047, 5.742, 15.349], [10.094, 9.811, 12.41], [1.929, 0.219, 17.885], [9.129, 3.726, 19.016], [1.542, 6.721, 15.16], [6.61, 4.19, 18.628], [8.947, 2.271, 13.152]]}, "structure_after_r2SCAN": {"cell_angstrom": [10.5, 10.5, 29.0], "elements": "O O Si O O O O O O Si Si O Si Si Si O O O Si O O O Si O O O Si Si O O Si O O O Si O Si O O Si O O O O O Si O Si O Si Si O O Si Si Si O O O O O Si O O O O Si Si O O O O Hf Hf O Hf O O Hf O Hf O O Hf Hf O Hf O Hf O O O O O O Hf O O O O O Hf O Hf O O Hf Hf O O Hf O O O O O O O O O Hf O O O O Hf O O Hf Hf Hf O O Hf O Hf Hf O O O O O Hf O O O In Th O In In Th O Th O O Th O O O O O O In O O", "tags": "1000010001111101010001000001111010010001110111011001110010010001001010101112121211112221212222111111221111212121222121221211221211112222222211221111111111111111111111", "positions_angstrom": [[5.258, 4.617, 9.97], [2.27, 1.735, 8.225], [4.449, 5.534, 6.027], [8.019, 7.15, 5.035], [8.524, 3.012, 6.259], [0.023, 5.136, 10.32], [5.318, 6.712, 5.287], [0.569, 9.319, 8.475], [6.514, 10.289, 7.525], [2.954, 0.777, 9.402], [9.763, 6.221, 13.493], [4.391, 9.662, 11.571], [4.747, 7.658, 16.595], [5.05, 3.398, 13.043], [6.81, 8.898, 8.343], [5.714, 6.552, 15.82], [5.598, 1.404, 5.662], [8.333, 9.045, 8.972], [6.651, 0.181, 5.927], [6.735, 7.722, 7.233], [9.37, 0.597, 7.678], [4.566, 3.505, 14.6], [8.494, 4.187, 7.372], [1.124, 5.967, 8.15], [9.398, 8.479, 6.726], [2.342, 7.92, 7.004], [1.857, 1.486, 6.637], [9.782, 3.73, 9.984], [4.417, 1.218, 9.992], [6.553, 8.255, 12.142], [8.191, 3.668, 12.357], [7.057, 4.287, 8.072], [4.381, 7.013, 11.102], [2.818, 5.676, 5.933], [5.484, 4.293, 8.417], [10.027, 1.101, 19.965], [4.62, 2.615, 6.16], [8.17, 0.663, 5.49], [8.886, 5.684, 6.956], [5.347, 8.355, 11.109], [9.089, 4.914, 12.852], [2.579, 3.283, 17.057], [1.88, 10.378, 6.405], [4.622, 1.916, 12.474], [0.17, 2.514, 10.471], [1.326, 5.895, 9.747], [4.791, 5.529, 7.623], [2.567, 4.915, 16.991], [6.652, 0.471, 11.658], [1.972, 9.331, 7.639], [1.638, 6.504, 6.684], [8.329, 3.667, 10.749], [2.397, 5.126, 15.374], [4.154, 5.388, 10.886], [9.27, 1.555, 6.355], [6.573, 7.714, 5.613], [1.392, 7.4, 10.269], [0.367, 1.914, 6.078], [4.869, 4.063, 5.428], [4.302, 4.635, 12.299], [4.868, 2.918, 7.761], [9.285, 6.987, 6.073], [3.149, 9.836, 8.631], [6.66, 3.659, 12.878], [9.59, 3.572, 8.4], [6.321, 9.27, 5.14], [5.088, 0.729, 11.418], [9.541, 9.507, 7.982], [2.037, 0.482, 10.738], [3.066, 2.214, 5.84], [2.706, 5.159, 10.207], [0.346, 6.641, 5.682], [4.862, 5.322, 19.448], [7.499, 2.889, 18.486], [8.851, 2.655, 17.025], [3.102, 1.414, 22.082], [5.085, 9.15, 15.946], [8.352, 10.506, 21.603], [3.722, 1.884, 18.209], [6.601, 8.101, 23.617], [9.733, 4.596, 16.769], [6.515, 6.457, 20.05], [7.123, 0.969, 14.803], [9.454, 9.546, 16.575], [10.102, 6.662, 22.093], [3.098, 5.288, 23.567], [8.355, 3.997, 23.19], [7.8, 0.244, 17.533], [4.853, 9.249, 23.187], [2.878, 1.231, 19.917], [1.353, 7.778, 21.801], [4.851, 2.533, 21.796], [4.852, 7.78, 21.799], [3.1, 10.538, 23.55], [4.418, 3.415, 19.243], [8.324, 10.394, 19.526], [1.932, 1.092, 14.299], [7.924, 8.848, 15.534], [4.905, 10.645, 18.36], [8.768, 6.512, 17.389], [10.1, 8.1, 23.616], [3.102, 6.661, 22.093], [9.96, 9.472, 18.554], [4.883, 9.154, 19.642], [4.053, 5.34, 17.454], [3.238, 6.414, 19.964], [6.601, 6.664, 22.09], [8.818, 2.114, 15.127], [10.106, 2.848, 23.61], [5.036, 7.736, 18.191], [8.352, 9.252, 23.188], [6.793, 9.147, 19.82], [8.357, 5.256, 21.61], [1.356, 2.532, 21.791], [1.348, 10.504, 21.603], [1.198, 5.53, 17.652], [6.604, 10.544, 23.559], [2.415, 8.929, 19.274], [4.858, 10.505, 21.604], [10.107, 5.29, 23.568], [1.249, 10.59, 19.413], [3.102, 2.844, 23.617], [7.073, 1.541, 19.858], [7.856, 4.558, 15.62], [4.848, 5.254, 21.611], [4.852, 3.997, 23.192], [0.664, 6.817, 12.945], [6.603, 5.291, 23.561], [6.013, 10.92, 16.426], [2.265, 3.006, 14.888], [8.333, 6.001, 19.303], [0.608, 8.619, 16.011], [8.351, 7.781, 21.799], [10.104, 1.413, 22.084], [6.602, 2.85, 23.613], [1.352, 9.248, 23.188], [6.602, 1.415, 22.085], [3.105, 8.098, 23.619], [10.102, 10.542, 23.558], [8.354, 2.532, 21.797], [10.052, 6.815, 19.939], [0.186, 3.26, 15.425], [1.355, 3.997, 23.189], [1.352, 5.253, 21.608], [6.01, 2.436, 17.146], [9.776, 0.446, 15.182], [1.445, 7.083, 19.22], [1.672, 8.779, 11.839], [1.779, 3.404, 13.074], [7.79, 6.767, 15.506], [5.729, 4.389, 16.233], [0.725, 1.65, 12.342], [2.484, 8.639, 13.837], [7.981, 9.666, 13.095], [3.14, 7.608, 16.344], [4.094, 1.162, 16.11], [2.615, 9.975, 15.79], [5.819, 8.607, 9.572], [8.607, 7.353, 13.555], [10.115, 5.949, 15.099], [10.168, 9.909, 12.328], [1.861, 0.695, 17.589], [9.121, 4.261, 18.788], [1.581, 7.012, 14.958], [6.621, 4.712, 18.319], [8.952, 2.369, 13.044]]}, "run_times": ["melt and quench of 2 cells with the learned potential PET-MAD, 64 runs (166 atoms): 2,127 to 7,478 s each on 4 vCPUs (AMD EPYC, Intel Xeon).", "r²SCAN relaxation, 128 runs (166 atoms): 109 to 1,569 s each on 16 vCPUs (AMD EPYC, Intel Xeon).", "HSE06 single point, 4 runs (166 atoms): 486 to 1,029 s each on 16 vCPUs (AMD EPYC, Intel Xeon)."]}